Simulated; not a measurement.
{"step": "CH3CHCHC* → CH2CHCHC* + H*", "face": "Ir(211)", "about": "Part of a network of reactions for the thermal atomic layer deposition of Ir on itself. The slab was cut from the crystal at rev-vdW-DF2's lattice (a = 3.859 Å), and is 8.5 Å thick, with its lowest 50% of atoms held. It has (111) terraces three atoms wide, between (100) steps. In rev-vdW-DF2's tests of this slab with Cl, CO and an adatom, a finer k-mesh than the energies' moved an energy of adsorption by up to 0.008 eV (0.4%), a wider cell (where the site was the same) by 0.009 eV (0.5%), and more held layers by 0.02 eV (1.2%), where the percentages are of those energies' mean size.", "method": "Plane-wave PAW DFT in our DFT code. rev-vdW-DF2 made the structures and vibrations, from starts that learned potentials proposed, and r²SCAN+rVV10, optB88-vdW and RPBE are single points on those structures. optB88-vdW is close kin to rev-vdW-DF2, so their agreement shows little, and RPBE has no dispersion, so it binds large fragments too weakly. A star marks what is adsorbed. Each fragment is alone in its cell on a clean face, where a film that grows is crowded and rough. Energies are electronic, with no zero-point energy unless they say so. The slab is Ir72, with its lowest 36 atoms held, in a cell of 1.09 nm² by 25 Å, with a dipole correction. Its k-mesh is 2×2 shifted for structures and 3×3 shifted for energies, which are extrapolated from a Gaussian smearing of 0.2 eV. Each energy had a search for lower electronic states. rev-vdW-DF2's also tested for a magnet, and the other methods have spin only where it found one. Wavenumbers are with the slab held still, so by the reduced mass the stretch of a bond to one of its atoms is too low, by up to about half where that atom is much the lighter. Reactants and products are each at their lowest found, and apart, from runs that aren't among those timed here. Atoms count as bonded within 1.22 times the sum of their covalent radii plus 0.1 Å, and hollows of different stacking aren't told apart.", "search": "The learned potential PET-MAD began 18 scans and 40 guesses with the bonds half made, and refined the lowest, which it also tried at 24 other places. Another learned potential climbed from 32 copies of the lowest tops. DFT tried 4 of the lowest paths, and a lower one may exist. Moves between sites and conformers are taken to be faster than the step. One calculator jumped between all these structures, which is the likely cause of any warning on its trajectory's energy.", "known_errors": ["Against 15 barriers of small molecules on Ru, Rh, Ir and NiAl, derived from measurements (three are those of functionals that match molecular beams, one of them RPBE), the mean absolute error was 0.41 eV (46% of the mean size) in rev-vdW-DF2, 0.50 (55%) in r²SCAN+rVV10, 0.35 (39%) in optB88-vdW and 0.16 (18%) in RPBE. On average rev-vdW-DF2 put the 7 from the gas 0.56 eV (77%) too low, the 5 splittings on the surface 0.29 eV (31%) too low and the 3 recombinations 0.28 eV (22%) too high. In rev-vdW-DF2, 29 differences between them of over 0.2 eV (0.87 on average) were 58% off, and 86% had the right sign. So rev-vdW-DF2 missed our pass mark (0.2 eV and 25%, with differences under 50% off and 85% right in sign). RPBE met it. Trends between faces are barely tested. No measured case had a halogen, a precursor or a large ligand, or was on Mo or a silicide.", "A random 162 steps were searched again on PET-MAD alone, about three times as hard and from another seed. In rev-vdW-DF2 its top was over 0.1 eV lower (about 14% of a typical barrier) in 24, and that much higher in 11. Only 10 of the lower ones were converged saddles that lead to the products, and those were at most 0.5 eV lower.", "As a test of the program alone, VASP made r²SCAN+rVV10 single points on the same structures for 1099 steps of smaller fragments without spin. Its barriers differed from our DFT code's by a mean 0.004 eV (0.6% of their mean size), and by at most 0.03."], "outcome": "The top is a saddle that was converged on DFT's forces, with a negative curvature along its mode. DFT relaxations from its two sides gave the structures before and after it. Those could stop at 0.05 eV/Å, so either may be a shelf and no true minimum.", "top_above_the_reactants_eV": {"rev-vdW-DF2": 0.52, "r²SCAN+rVV10": 0.47, "optB88-vdW": 0.58, "RPBE": 0.7, "range": "0.23 eV, 41% of their mean size (0.11 eV without RPBE)"}, "reaction_energy_eV": {"rev-vdW-DF2": -0.61, "r²SCAN+rVV10": -0.79, "optB88-vdW": -0.53, "RPBE": -0.41, "range": "0.38 eV, 65% of their mean size (0.26 eV without RPBE)", "signs": "agree"}, "rates": {"about": "By transition-state theory, at kT/h over the highest in free energy of the top and the two sides, with no tunnelling, diffusion or count of equivalent paths. Where two fragments meet, a constant is per site, and is to be multiplied by both coverages. The adsorbate's atoms vibrate harmonically on a rigid slab, with imaginary modes and those under 50 cm⁻¹ raised to that, which understates the entropy of what is loosely bound.", "°C": [200, 300, 400], "forward": {"rev-vdW-DF2_zero_point_change_to_the_top_eV": -0.08, "rev-vdW-DF2_prefactor_over_the_top_at_300_°C_per_s": "2.3e+12", "log10_rate_constant_per_s": {"rev-vdW-DF2": [7.7, 8.5, 9.1], "r²SCAN+rVV10": [8.1, 8.9, 9.4], "optB88-vdW": [7.0, 7.9, 8.6], "RPBE": [5.8, 7.0, 7.8], "range": [2.3, 1.9, 1.6], "range_without_RPBE": [1.1, 1.0, 0.8]}}, "backward": {"rev-vdW-DF2_zero_point_change_to_the_top_eV": 0.03, "rev-vdW-DF2_prefactor_over_the_top_at_300_°C_per_s": "5.4e+12", "log10_rate_constant_per_s": {"rev-vdW-DF2": [0.3, 2.5, 4.1], "r²SCAN+rVV10": [-1.1, 1.3, 3.0], "optB88-vdW": [0.6, 2.7, 4.2], "RPBE": [0.6, 2.7, 4.2], "range": [1.7, 1.4, 1.2], "range_without_RPBE": [1.7, 1.4, 1.2]}}}, "in_rev-vdW-DF2": {"apart": {"CH3CHCHC*": "C to 3 Ir; C to 1 Ir (×2)", "CH2CHCHC*": "C to 3 Ir; C to 1 Ir (×2); C to 2 Ir", "H*": "H to 2 Ir"}, "along_the_path": {"before": {"eV_against_the_top_on_the_structures_mesh": -0.46, "parting_C6–H8_Å": 1.1, "bonded": "C to 3 Ir; C to 1 Ir (×2)"}, "top": {"eV_against_the_top_on_the_structures_mesh": 0.0, "parting_C6–H8_Å": 1.2, "bonded": "C to 3 Ir; C to 1 Ir (×3)"}, "after": {"eV_against_the_top_on_the_structures_mesh": -0.75, "parting_C6–H8_Å": 2.29, "bonded": "C to 3 Ir; C to 1 Ir (×3); H to 2 Ir"}}, "at_the_top": {"bonds_to_the_slab_Å": {"C1–Ir(s)": [2.02, 2.04, 2.06], "C2–Ir(s)": [2.26], "C4–Ir(s)": [2.16], "C6–Ir(s)": [2.49]}, "own_bonds_Å": {"C1–C2": 1.47, "C2–H3": 1.1, "C2–C4": 1.48, "C4–H5": 1.09, "C4–C6": 1.5, "C6–H7": 1.1, "C6–H8": 1.2, "C6–H9": 1.1}, "bader_charge_e": -0.35, "bader_charges_e": {"C1": -0.37, "C2": -0.06, "H3": 0.07, "C4": -0.1, "H5": 0.04, "C6": -0.05, "H7": 0.07, "H8": 0.01, "H9": 0.06}, "work_function_eV": {"clean": 5.53, "with_it": 4.73}, "d_band_centre_of_the_bonded_atoms_when_clean_eV": -2.1, "largest_move_of_a_slab_atom_Å": 0.14, "wavenumbers_cm-1": "195i 118 177 295 315 380 428 450 527 658 790 807 864 961 986 1080 1125 1234 1272 1309 1332 1374 1863 2962 2989 3025 3054", "structure_Å": "C1 0.00 0.00 0.14; C2 -0.90 -0.41 1.23; H3 -1.30 0.41 1.85; C4 -0.70 -1.73 1.85; H5 -1.45 -1.98 2.61; C6 0.67 -2.28 2.13; H7 1.48 -1.56 1.97; H8 1.02 -3.17 1.41; H9 0.72 -2.78 3.11; Ir(s) 0.91 -1.20 -1.24; Ir(s) -1.23 0.58 -1.40; Ir(s) 1.24 1.41 -0.59; Ir(s) -2.64 -1.20 0.03; Ir(s) -0.59 -3.02 0.11"}}, "run_times": ["a search for a fragment's poses with the learned potential PET-MAD (81 atoms): 748 s on 16 vCPUs (Intel Xeon).", "a search for a step's saddles with the learned potential PET-MAD (81 atoms): 958 s on 16 vCPUs (AMD EPYC).", "rev-vdW-DF2 search for a saddle and its ends in our DFT code, with the learned potential PET-MAD choosing the steps, 2 runs (81 atoms): 551 to 850 s each on 16 vCPUs (AMD EPYC).", "rev-vdW-DF2 relaxation of a slab in our DFT code (72 atoms): 37 s on 16 vCPUs (AMD EPYC).", "rev-vdW-DF2 single point on a slab in our DFT code, with a search for lower electronic states, 3 runs (72 to 81 atoms): 23 to 373 s each on 16 vCPUs (AMD EPYC).", "r²SCAN+rVV10 single point on a slab in our DFT code, with a search for lower electronic states, 2 runs (72 to 81 atoms): 120 to 418 s each on 16 vCPUs (AMD EPYC, Intel Xeon).", "optB88-vdW single point on a slab in our DFT code, with a search for lower electronic states, 2 runs (72 to 81 atoms): 48 to 111 s each on 16 vCPUs (AMD EPYC, Intel Xeon).", "RPBE single point on a slab in our DFT code, with a search for lower electronic states, 2 runs (72 to 81 atoms): 37 to 52 s each on 16 vCPUs (AMD EPYC).", "searches for saddles and their ends with a learned potential, and not DFT (81 atoms): 24 s on one shared H100.", "rev-vdW-DF2 force constants of an adsorbate by finite differences in our DFT code, 2 runs (81 atoms): 727 to 1,318 s each on 16 vCPUs (Intel Xeon)."]}